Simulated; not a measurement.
{"formula": "Co2Pt", "space_group": "C2/m", "property": "orbital make-up of the electronic states", "method": {"name": "r²SCAN, with Löwdin's projections of the states", "program": "our DFT code", "known_error": "In our tests on 61 crystals, our DFT code and VASP agreed within 0.05 eV on a centre and 1 point on a share nine times in ten, but another choice of orbitals often changes a share by 10 to 60% of itself, and typically moves a centre by 0.1 eV, or by 0.3 for an early metal's d and 0.7 for a metal's p."}, "notes": ["Our DFT code projects the states on free atoms' orbitals, made orthogonal by Löwdin's method, and our own script averages over energy, so counts and shares are approximate.", "A shell's centre is the mean energy of the middle 80% of its filled states, over all its element's atoms, and its marks are the means around their 10% and 90% points. Its count includes its share of the bonds, so a formally empty shell has one too.", "Energies are from the Fermi level, and states are counted down to −12 eV. A shell may have gaps between its marks, so its centre is a mean and needn't be a level. Weight in a distant band can pull a mark far out, and the centre too.", "Densities of states are of both spins, and are converged to about 5%, except beside narrow peaks and in dips. Those at the Fermi level are averaged over about 0.1 eV, so beside a steep edge they take in its tail.", "The rest of the states lies in shells that aren't named, such as most elements' outer s, or in no orbital, as between the atoms. Most metals' empty p shells aren't projected on, so their neighbours' counts and shares take in part of that weight.", "These states are calculated without spin–orbit coupling, which would split Pt 5d.", "The remaining notes are on the crystal's structure and ground state.", "r²SCAN puts the magnetic metals Cr, Fe and Co too low in energy beside many of their compounds, so one that has been made can seem unstable, most of all where that element is among its competing phases.", "r²SCAN can give a metal moments that are too large, or that the real one lacks, and can choose the wrong order."], "values": {"filled_shells": {"Co 3d": {"electrons_per_atom": 7.7, "centre_eV": -2.86, "lower_mark_eV": -5.2, "upper_mark_eV": -0.8}, "Pt 5d": {"electrons_per_atom": 9.0, "centre_eV": -3.99, "lower_mark_eV": -6.1, "upper_mark_eV": -1.3}}, "states_at_the_fermi_level_per_eV_per_atom": 0.77, "mean_states_per_eV_per_atom_in_ranges_from_the_fermi_level": {"−1.5 to 0 eV": 1.11, "−0.3 to 0 eV": 0.81, "0 to 0.3 eV": 0.89, "0 to 1.5 eV": 1.04}, "shares_at_the_fermi_level_percent": {"Co 3d": 73, "Pt 5d": 15, "the rest": 12}, "states_at_the_fermi_level_per_eV_per_atom_of_its_element": {"Co 3d": 0.84, "Pt 5d": 0.34}}, "structure": {"cell": {"a": 8.197, "b": 3.702, "c": 5.22, "beta": 107.31}, "sites": [["Co", "2a", 0, 0, 0], ["Co", "2c", 0, 0, 0.5], ["Co", "4i", 0.3314, 0, 0.1619], ["Pt", "4i", 0.3398, 0, 0.6778]], "relaxed_in": "r²SCAN", "starting_structure": "a calculated one from the Alexandria database"}, "ground_state": {"method": "r²SCAN", "program": "our DFT code", "energy_above_hull_meV_per_atom": 47, "magnetic_order": "ferromagnetic"}, "notes_on_the_results": {"notes": ["Within 1.5 eV of the Fermi level the density of states, per eV and atom and averaged over about 0.1 eV, is highest (1.97) at the lower end of that range. Within 1.5 eV of the Fermi level it is lowest (0.47) at the upper end of that range.", "The remaining notes are on the crystal's structure and ground state.", "Another structure of this formula, one from Alexandria in space group Pnma, lies 6 meV per atom below the crystal."]}, "run_times": {"this_property": ["Our DFT code, r²SCAN single point with density of states (6 atoms, 847 k-points, 5,200-point k-mesh for the density of states, spin-polarised): 3.9 min on 16 vCPUs (AMD EPYC)."]}}